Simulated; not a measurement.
{"formula": "YAg2Zn", "space_group": "Cmcm", "property": "plasma frequency and Fermi velocity", "method": {"name": "r²SCAN", "program": "The DFT code and BoltzTraP2 26.3.1", "known_error": "In our tests on 28 metals, its plasma frequencies missed the measured ones by 13% in the median and were mostly too high, most of all in the magnets Fe and FeSn, at 1.7 and 2.6 times the measured."}, "notes": ["BoltzTraP2 interpolated the bands from 1551 irreducible k-points. The sums over the Fermi surface are at 300 K, without spin–orbit coupling. The plasma frequency is Drude's, unscreened. All electrons are taken to have one mean free path λ, which isn't calculated. Correlations that make electrons heavier are left out."], "structure": {"cell": {"a": 3.58, "b": 19.934, "c": 4.541}, "sites": [["Y", "4c", 0, 0.1007, 0.25], ["Ag", "4c", 0, 0.4632, 0.25], ["Ag", "4c", 0, 0.7353, 0.25], ["Zn", "4c", 0, 0.3343, 0.25]], "relaxed_in": "r²SCAN", "starting_structure": "a calculated one from the Alexandria database"}, "values": {"plasma_frequency_eV": 4.97, "rms_fermi_velocity_1e5_m_per_s": 5.58, "resistivity_times_mean_free_path_1e-16_ohm_m2": 12.1, "lowest_plasma_frequency_eV": 4.72, "highest_plasma_frequency_eV": 5.23, "resistivity_times_mean_free_path_along_best_axis_1e-16_ohm_m2": 10.6, "resistivity_times_mean_free_path_along_worst_axis_1e-16_ohm_m2": 13.7}, "ground_state": {"method": "r²SCAN", "program": "dft", "energy_above_hull_meV_per_atom": 86, "magnetic_order": "none"}, "notes_on_the_results": {"notes": ["The plasma frequency is 5.23 eV along c, 4.95 along b and 4.72 along a, with a root mean square of 4.97. On their own k-mesh, these sums have 0.62 states per eV and atom at the Fermi level.", "The resistivity times λ is 10.6 × 10⁻¹⁶ Ω m² along c, 12.2 along a and 13.7 along b, with a harmonic mean of 12.1."]}, "run_times": {"this_property": ["r²SCAN single point with band energies (8 atoms, 336 k-points, bands at 96 k-points): 25 s on 4 vCPUs (Intel Xeon).", "r²SCAN single point with band energies, 7 runs (8 atoms, 336 k-points): from 11 s (bands at 239 k-points) to 23 s (bands at 320 k-points) on 16 vCPUs (Intel Xeon), summing to 2.1 min.", "BoltzTraP2, band interpolation and Boltzmann transport, 4 runs (8 atoms, 8 bands): from 9 s (239 irreducible k-points) to 18 s (1,551 irreducible k-points) on 4 vCPUs (Intel Xeon), summing to 47 s.", "Together these used 38 vCPU-minutes."]}}